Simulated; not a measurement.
{"formula": "Ni2Rh2AsP", "space_group": "P4mm", "property": "optical response and colour of a metal", "method": {"name": "r²SCAN", "program": "dft", "known_error": "In our tests on 21 metals, its reflectance near 633 nm missed the measured one by 4 percentage points in the median, but by 19 to 28 in copper, TiN and AuAl₂, and in an earlier test by 38 in VN."}, "notes": ["The spectrum is that of independent particles, without local fields or spin–orbit coupling. The free electrons' damping isn't calculated, but taken as 0.1 eV. The transitions between bands are smeared by 0.1 eV, and their lifetimes, which would smooth peaks and dips, are left out.", "A reflectance is a flat surface's at normal incidence, and the colour is that of its mirror reflection in daylight. They and ε are means over polarisations. The film is free-standing and has that mean ε, and the sunlight is AM1.5G. The sphere is far smaller than the wavelength, and a value for a range is a mean over photon energy. The dip is the lowest clear local minimum from 390 to 750 nm, and its place is only rough.", "The lowest plasmon is taken as the first energy at which ε₁ rises through zero with an ε₂ under 2, or under 5 if that zero is sharp. The strongest peak of energy loss can lie far higher. Over 8 eV ε₁ often grazes zero, so the plasmon can be many eV wide, and another zero could have counted. Its energy hasn't been tested against measurement."], "structure": {"cell": {"a": 3.536, "c": 5.987}, "sites": [["Ni", "2c", 0.5, 0, 0], ["Rh", "1a", 0, 0, 0.3435], ["Rh", "1b", 0.5, 0.5, 0.6097], ["As", "1a", 0, 0, 0.7377], ["P", "1b", 0.5, 0.5, 0.2348]], "relaxed_in": "r²SCAN", "starting_structure": "a calculated one from the Open Quantum Materials Database"}, "values": {"unscreened_plasma_energy_of_free_electrons_eV": 3.27, "least_unscreened_plasma_energy_over_polarisations_eV": 2.94, "polarisation_of_plasmon_and_onset": "across c", "lowest_plasmon_eV": 20.07, "interband_onset_eV": null, "reflectance_percent": {"450 nm": 48, "550 nm": 52, "633 nm": 54, "650 nm": 53}, "permittivity_at_633_nm": {"ε1": 7.4, "ε2": 24}, "dip_in_reflectance": {"wavelength_nm": 470, "reflectance_percent": 47}, "interband_ε2": {"0.5 eV": 12, "0.75 eV": 18, "1 eV": 23, "1.25 eV": 29, "1.5 eV": 30, "2 eV": 24, "3 eV": 20, "5 eV": 8.1}, "colour_CIELAB": {"L*": 77, "a*": 2, "b*": 4, "C*": 4}, "sunlight_absorbed_by_an_opaque_piece_percent": 48, "daylight_through_a_10_nm_film_percent": 22, "width_of_hyperbolic_range_eV": 0.0, "absorption_of_a_small_sphere_in_water_um2_per_um3": {"400 to 700 nm": 12, "700 to 1350 nm": 3.7}, "mean_interband_ε2_from_800_to_2500_nm": 23}, "ground_state": {"method": "r²SCAN", "program": "dft", "energy_above_hull_meV_per_atom": 3, "magnetic_order": "none"}, "notes_on_the_results": {"notes": ["The free electrons' plasma energy is 3.27 eV (3.4 across c and 2.9 along c). The plasmon is given for light polarised across c, where the crystal conducts best. That polarisation's ε₁ first rises through zero at 0.66 eV, but with an ε₂ of 17 that is too damped to count as a plasmon. The lowest zero that is sharp, or has little loss, is the plasmon at 20.07 eV. By axis, the lowest plasmons are: none under 8 eV (a zero at 0.66 eV is too damped) across c and 7.46 eV (a zero at 0.40 eV is too damped) along c.", "Up to 8 eV, the mean ε₂ of the transitions between bands has local peaks of 32 at 1.4 eV, 20 at 2.9 eV and 8.6 at 6.6 eV. For light polarised across c, the ε₂ of the transitions between bands is already over 1 at 0.3 eV, the lowest energy that is looked at, so no onset is given. A clear window, in which it stays under 1 just above the plasmon, is looked for only where the plasmon lies under 5 eV.", "At 633 nm, by axis, ε is 12 + 22i across c and −2.3 + 27i along c. Depending on the polarisation, it reflects 50% across c and 60% along c, a contrast of 10 points.", "The absorption of a small sphere of it in water has no strong, clear peak between 0.5 and 5 eV, but rises to 54 μm² per μm³ by 5 eV. The sphere's plasmon needs ε₁ near −3.5 and a small ε₂.", "From 3.35 eV to 4.24 eV, ε₁ is negative for one polarisation and positive for another, and that is the widest of several such stretches. But to count as hyperbolic it has to be larger in size than ε₂ in both, and no such range is 0.05 eV wide. Within that stretch it comes nearest at 3.74 eV, where ε is −1.4 + 11i across c and 1.2 + 9.4i along c."]}, "run_times": {"this_property": ["r²SCAN single point with independent-particle optics (6 atoms, 720 k-points, 180-point k-mesh for the optics, 91 bands, k·p interpolation between the k-points): 47 s on 4 vCPUs (AMD EPYC)."]}}